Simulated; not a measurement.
{"formula": "CsBr", "space_group": "Pm-3m", "property": "large polarons", "method": {"name": "r²SCAN+rVV10, by Fröhlich's model and Feynman's solution of it, from the band masses, the Born charges and the vibrations at Γ, with the response to a field in r²SCAN", "program": "dft", "known_error": "In our tests on six simple semiconductors and halides, the electrons' coupling lay within 20% of the value that follows from measurements in five (listed by Devreese, arXiv:cond-mat/0004497) and was half of it in CuCl (whose measured phonon we took from memory), and holes, edges of d or f bands and compounds of Pb, Bi or Po weren't tested."}, "notes": ["Spin–orbit coupling is left out. Where an edge is made of the levels of Br, other than s levels, it can change that carrier's mass severalfold, and the other values change with the mass.", "Masses are in electron masses, at the polar phonons' energy from each band edge, and α is the Fröhlich coupling. The model leaves out short-range forces, which can trap a carrier whatever its α.", "The remaining notes are on the crystal's structure and ground state.", "The gap of a halide in r²SCAN+rVV10 is typically 25 to 35% too narrow, by our tests."], "caution": "The crystal's structure or ground state is in some doubt; see the notes after the results.", "values": {"electron_frohlich_coupling": 3.56, "electron_polaron_binding_meV": 54, "electron_polaron_mass_m_e": 0.93, "hole_frohlich_coupling": null, "hole_polaron_binding_meV": null, "hole_polaron_mass_m_e": null, "mean_longitudinal_polar_phonon_meV": 14}, "structure": {"cell": {"a": 4.261}, "sites": [["Cs", "1a", 0, 0, 0], ["Br", "1b", 0.5, 0.5, 0.5]], "relaxed_in": "r²SCAN+rVV10", "starting_structure": "a measured one from the Crystallography Open Database"}, "ground_state": {"method": "r²SCAN+rVV10", "program": "dft", "energy_above_hull_meV_per_atom": 0, "magnetic_order": "none"}, "notes_on_the_results": {"notes": ["ε∞ is 2.95 and ε₀ is 6.43, and 1/ε∞ − 1/ε₀, as a mean over directions, is 0.184. The longitudinal polar modes that screen most lie at about 14 meV.", "Electrons, at Γ: the conductivity mass is 0.42, and α uses ⟨√m⟩² = 0.39, over 3 bands. Summed over the polar modes, α is 3.56, and with a mean phonon of 14 meV the length √(ħ/2mω) is 25.9 Å. The polaron is bound by 53.8 meV, and its mass is 0.93. The bands' mixing, which is left out, would make the polaron heavier.", "Holes, at Γ: the conductivity mass is 2.3, and α uses ⟨√m⟩² = 1.9, over 3 bands. Summed over the polar modes, α is 7.80, and with a mean phonon of 14 meV the length √(ħ/2mω) is 11.8 Å. The polaron is bound by 135 meV, and its mass is 70. The bands' mixing, which is left out, would make the polaron heavier. By direction and band, the masses run from about 0.47 to 4.1 or more, so one mass stands for them only roughly. The polaron's binding and mass are unsure, since so strongly coupled a carrier may well trap itself and hop, which a large polaron's model doesn't describe. None of these numbers for the holes counts as a value, since in r²SCAN+rVV10 another valley at M, or a flat stretch of the band, lies within 0.05 eV of their edge, and the model leaves that out.", "The remaining notes are on the crystal's structure and ground state.", "Only estimates put some other structures of this formula higher, so one may still be lower. They rest on stored DFT results in the DFT code's r²SCAN, shifted by a fit to the scale of the DFT code's r²SCAN+rVV10. Only the shift depends on structures that a learned potential relaxed."]}, "run_times": {"this_property": ["r²SCAN+rVV10 finite-difference Γ-point phonons with their ground state (2 atoms, 108 k-points): 10 s on 4 vCPUs (AMD EPYC).", "r²SCAN DFPT permittivity and Born charges with their ground state (2 atoms, 108 k-points, further k-points of its own for the field's response): 9 s on 4 vCPUs (AMD EPYC).", "r²SCAN+rVV10 single point with band energies, 4 runs (2 atoms, 108 k-points): from 3 s (bands at 10 k-points) to 5 s (bands at 49 k-points) on 4 vCPUs (AMD EPYC), summing to 16 s.", "Together these used 2.3 vCPU-minutes."]}}